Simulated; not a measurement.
{"formula": "Co3SnO8", "space_group": "P6_3mc", "property": "Bader charges", "method": {"name": "r²SCAN+U (U = 2.3 eV on Co), with Bader's analysis of the density", "program": "our DFT code", "known_error": "In our tests on over 100 crystals, our DFT code's and VASP's mean charges of an element differed by 0.01 e in the median, and by about 0.3 e at most, in perchlorates, where our DFT code's match a calculation with all the electrons."}, "notes": ["Sites are numbered by element in the order of the structure's list, and are given only where an element's atoms differ by 0.05 e or more.", "A Bader charge is not an oxidation state: in a salt it's usually smaller, and in an alloy it also counts how the atoms share the space.", "Our own script averages the atoms' charges, and gives any maximum of the density on a bond between two like atoms of a non-metal or metalloid to those atoms.", "The values leave out spin–orbit coupling.", "The remaining notes are on the crystal's structure and ground state.", "In our tests on oxides, the gap in r²SCAN with a U missed measured ones by 0.5 eV on average, and was about as often too wide as too narrow.", "r²SCAN+U can choose the wrong magnetic order, or give one to a crystal that really has none."], "caution": "The crystal's structure or ground state is in some doubt; see the notes after the results.", "values": {"mean_charges_e": {"Co": 1.68, "Sn": 2.59, "O": -0.95}, "charges_of_unlike_sites_e": {"O1": -0.85, "O2": -0.89, "O3": -1.02, "O4": -0.94}, "mean_basin_volumes_Å3": {"Co": 6.7, "Sn": 10.2, "O": 12.0}}, "structure": {"cell": {"a": 5.61, "c": 9.236}, "sites": [["Co", "6c", 0.1675, 0.8325, 0], ["Sn", "2b", "1/3", "2/3", 0.2785], ["O", "2a", 0, 0, 0.105], ["O", "2b", "1/3", "2/3", 0.8937], ["O", "6c", 0.1571, 0.8429, 0.3959], ["O", "6c", 0.4838, 0.5162, 0.1129]], "relaxed_in": "r²SCAN+U (U = 2.3 eV on Co)", "starting_structure": "a calculated one from the Alexandria database"}, "ground_state": {"method": "r²SCAN+U", "program": "our DFT code", "energy_above_hull_meV_per_atom": 187, "magnetic_order": "ferromagnetic", "kind_of_order_is_decided_in_this_method": false}, "notes_on_the_results": {"notes": ["The remaining notes are on the crystal's structure and ground state.", "The magnetic order is undecided, since the lowest states are too close to rank with confidence."]}, "run_times": {"this_property": ["Our DFT code, r²SCAN+U single point with Bader charges (24 atoms, 192 k-points, spin-polarised): 57 s on 16 vCPUs (AMD EPYC)."]}}